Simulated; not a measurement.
{"series": "CCHC(C)O* → CCC(C)O* + H*, on the clean faces of conductors", "what_changes": "the face", "about": "These values are gathered from the members' own records, and the series may have further members that aren't given here. A pair of members is compared in the methods that have both. The methods disagree on it if two put it in opposite orders, each by more than any stated margin, and it's otherwise too close to tell if one is within that margin. Signs are counted likewise. A percentage is null where the mean size is within the margin. Agreement between methods doesn't show that they're right.", "quantities": [{"quantity": "the reaction's energy, in eV", "methods_and_checks": ["Plane-wave PAW DFT. rev-vdW-DF2 made the structures and vibrations, from starts that learned potentials proposed, and r²SCAN+rVV10, optB88-vdW and RPBE are single points on those structures. optB88-vdW is close kin to rev-vdW-DF2, so their agreement shows little, and RPBE has no dispersion, so it binds large fragments too weakly. A star marks what is adsorbed. Each fragment is alone in its cell on a clean face, where a film that grows is crowded and rough. Energies are electronic, with no zero-point energy unless they say so. Against 9 binding energies of H, O and small molecules on Ru, Rh and Ir, derived from measurements, the mean absolute error was 0.33 eV (29% of the mean size) in rev-vdW-DF2, 0.49 (43%) in r²SCAN+rVV10, 0.33 (29%) in optB88-vdW and 0.29 (25%) in RPBE. In rev-vdW-DF2, all of them were too strong. RPBE's error is mostly that of NH₃ and two alkanes, which it binds too weakly or not at all. In rev-vdW-DF2, 7 differences between them of over 0.2 eV (0.61 on average) were 25% off, and 100% had the right sign. So rev-vdW-DF2 missed our pass mark (0.2 eV and 25%, with differences under 50% off and 85% right in sign). Trends between faces are barely tested. No measured case had a halogen, a precursor or a large ligand, or was on Mo or a compound."], "members": [{"member": "Mo(110)", "rev-vdW-DF2": 0.06, "r²SCAN+rVV10": -0.04, "optB88-vdW": 0.13, "RPBE": 0.26}, {"member": "Mo(321)", "rev-vdW-DF2": 0.05, "r²SCAN+rVV10": -0.06, "optB88-vdW": 0.06, "RPBE": 0.04}], "agreement": {"margin": 0.05, "all methods but RPBE": {"on_each_member's_sign": {"agree": 0, "disagree": 1, "too_close_to_tell": 1}, "on_each_pair's_order": {"agree": 0, "disagree": 0, "too_close_to_tell": 1}}, "all methods": {"on_each_member's_sign": {"agree": 0, "disagree": 1, "too_close_to_tell": 1}, "on_each_pair's_order": {"agree": 0, "disagree": 0, "too_close_to_tell": 1}}, "r²SCAN+rVV10 against rev-vdW-DF2": {"on_each_member's_sign": {"agree": 0, "disagree": 0, "too_close_to_tell": 2}, "on_each_pair's_order": {"agree": 0, "disagree": 0, "too_close_to_tell": 1}, "mean_difference": -0.105, "mean_absolute_difference_as_percent_of_the_mean_size": 190.9, "mean_absolute_difference_in_changes_between_members_as_percent_of_their_mean_size": null}, "optB88-vdW against rev-vdW-DF2": {"on_each_member's_sign": {"agree": 1, "disagree": 0, "too_close_to_tell": 1}, "on_each_pair's_order": {"agree": 0, "disagree": 0, "too_close_to_tell": 1}, "mean_difference": 0.04, "mean_absolute_difference_as_percent_of_the_mean_size": 72.7, "mean_absolute_difference_in_changes_between_members_as_percent_of_their_mean_size": null}, "RPBE against rev-vdW-DF2": {"on_each_member's_sign": {"agree": 1, "disagree": 0, "too_close_to_tell": 1}, "on_each_pair's_order": {"agree": 0, "disagree": 0, "too_close_to_tell": 1}, "mean_difference": 0.095, "mean_absolute_difference_as_percent_of_the_mean_size": 190.9, "mean_absolute_difference_in_changes_between_members_as_percent_of_their_mean_size": null}}}, {"quantity": "the barrier, as the rise from the reactants to the highest of them, the top and the products, in eV", "methods_and_checks": ["Plane-wave PAW DFT. rev-vdW-DF2 made the structures and vibrations, from starts that learned potentials proposed, and r²SCAN+rVV10, optB88-vdW and RPBE are single points on those structures. optB88-vdW is close kin to rev-vdW-DF2, so their agreement shows little, and RPBE has no dispersion, so it binds large fragments too weakly. A star marks what is adsorbed. Each fragment is alone in its cell on a clean face, where a film that grows is crowded and rough. Energies are electronic, with no zero-point energy unless they say so. Against 15 barriers of small molecules on Ru, Rh, Ir and NiAl, derived from measurements (three are those of functionals that match molecular beams, one of them RPBE), the mean absolute error was 0.41 eV (46% of the mean size) in rev-vdW-DF2, 0.50 (55%) in r²SCAN+rVV10, 0.35 (39%) in optB88-vdW and 0.16 (18%) in RPBE. On average rev-vdW-DF2 put the 7 from the gas 0.56 eV (77%) too low, the 5 splittings on the surface 0.29 eV (31%) too low and the 3 recombinations 0.28 eV (22%) too high. In rev-vdW-DF2, 29 differences between them of over 0.2 eV (0.87 on average) were 58% off, and 86% had the right sign. So rev-vdW-DF2 missed our pass mark (0.2 eV and 25%, with differences under 50% off and 85% right in sign). RPBE met it. Trends between faces are barely tested. No measured case had a halogen, a precursor or a large ligand, or was on Mo or a silicide."], "members": [{"member": "Mo(110)", "rev-vdW-DF2": 1.0, "r²SCAN+rVV10": 0.98, "optB88-vdW": 1.07, "RPBE": 1.15}, {"member": "Mo(321)", "rev-vdW-DF2": 0.9, "r²SCAN+rVV10": 0.91, "optB88-vdW": 0.93, "RPBE": 0.96}], "agreement": {"margin": 0.05, "all methods but RPBE": {"on_each_member's_sign": {"agree": 2, "disagree": 0}, "on_each_pair's_order": {"agree": 1, "disagree": 0}}, "all methods": {"on_each_member's_sign": {"agree": 2, "disagree": 0}, "on_each_pair's_order": {"agree": 1, "disagree": 0}}, "r²SCAN+rVV10 against rev-vdW-DF2": {"on_each_member's_sign": {"agree": 2, "disagree": 0}, "on_each_pair's_order": {"agree": 1, "disagree": 0}, "mean_difference": -0.005, "mean_absolute_difference_as_percent_of_the_mean_size": 1.6, "mean_absolute_difference_in_changes_between_members_as_percent_of_their_mean_size": 30.0}, "optB88-vdW against rev-vdW-DF2": {"on_each_member's_sign": {"agree": 2, "disagree": 0}, "on_each_pair's_order": {"agree": 1, "disagree": 0}, "mean_difference": 0.05, "mean_absolute_difference_as_percent_of_the_mean_size": 5.3, "mean_absolute_difference_in_changes_between_members_as_percent_of_their_mean_size": 40.0}, "RPBE against rev-vdW-DF2": {"on_each_member's_sign": {"agree": 2, "disagree": 0}, "on_each_pair's_order": {"agree": 1, "disagree": 0}, "mean_difference": 0.105, "mean_absolute_difference_as_percent_of_the_mean_size": 11.1, "mean_absolute_difference_in_changes_between_members_as_percent_of_their_mean_size": 90.0}}}]}